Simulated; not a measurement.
{"formula": "Cs2BeTe2", "space_group": "Ibam", "property": "relaxed structure and formation energy", "method": {"name": "r²SCAN+rVV10", "program": "dft"}, "notes": ["A learned potential took the relaxation's first steps, and DFT finished it. No distortion of lower symmetry was looked for, except any that an order of spins or orbitals brings, so the crystal may be unstable against one.", "The values with spin–orbit coupling rest on a further run, with no atom moved. All the others leave it out.", "The hull is built from a list of measured and predicted phases of these elements, in the same method. Most of those were relaxed by a learned potential and then loosely by DFT, which in a few left the potential's cell as it was.", "The formation energy is relative to bcc Cs, hcp Be and trigonal Te.", "The gap in r²SCAN+rVV10 is typically 20 to 30% too narrow, by our tests."], "values": {"formation_energy_eV_per_atom": -1.001, "energy_above_hull_meV_per_atom": 0, "cohesive_energy_eV_per_atom": 3.09, "band_gap_eV": 2.78, "gap_is_direct": true, "least_direct_gap_eV": 2.78, "density_g_per_cm3": 4.5, "volume_Å3_per_atom": 39.12, "magnetic_order": "none", "formation_energy_with_spin_orbit_eV_per_atom": -0.995, "band_gap_with_spin_orbit_eV": 2.7, "least_direct_gap_with_spin_orbit_eV": 2.77, "dimensions_of_bonding": 3, "is_polar": false, "nearest_neighbours_Å": {"Be–Te": 2.53, "Cs–Te": 3.72}, "neighbours": {"Cs": "6 Te at 3.72 to 3.97 Å and 2 Be at 3.76 Å", "Be": "4 Te at 2.53 Å [BeTe₄ tetrahedron, angles 95 to 120°]", "Te": "2 Be at 2.53 Å (85° apart) and 6 Cs at 3.72 to 3.97 Å"}, "shortest_distances_of_other_pairs_Å": {"Be–Be": 3.4}, "lowest_mixture_of_other_formulas": [{"formula": "Cs2Be3Te4", "space_group": "Ibam", "share_of_atoms": 0.6, "formation_energy_eV_per_atom": -0.77, "structure_is_by_analogy": true}, {"formula": "Cs2Te", "space_group": "Pnma", "share_of_atoms": 0.4, "formation_energy_eV_per_atom": -1.257, "structure_is_from": "the Materials Project"}], "energy_above_that_mixture_meV_per_atom": -37}, "structure": {"cell": {"a": 7.704, "b": 14.941, "c": 6.798}, "sites": [["Cs", "8j", 0.169, 0.3541, 0], ["Be", "4a", 0, 0, 0.25], ["Te", "8j", 0.1644, 0.0919, 0]], "relaxed_in": "r²SCAN+rVV10", "before_relaxation": {"source": "a calculated one, made by putting other elements into a structure from the Materials Project or the Crystallography Open Database and relaxing it with the learned potential PET-OMat", "space_group": "Ibam", "cell": {"a": 7.847, "b": 15.244, "c": 6.883}, "sites": [["Cs", "8j", 0.1771, 0.3559, 0], ["Be", "4a", 0, 0, 0.25], ["Te", "8j", 0.1618, 0.0903, 0]]}}, "notes_on_the_results": {"notes": ["Through its 4 Te, Be shares edges with 2 Be. That count leaves out Cs.", "An estimate puts this formula's other structure higher. It rests on a stored DFT result in the DFT code's r²SCAN, shifted by a fit to the scale of the DFT code's r²SCAN+rVV10. Only the shift depends on a structure that a learned potential relaxed. The nearest is in space group P2_1/c, and is estimated to lie about 5 meV per atom higher.", "The relaxed crystal is itself among the listed phases, one from Alexandria.", "No moments survive from a start with parallel spins.", "The band gap is direct, at the zone-boundary point k = (0, 1, 0). Here k is in the reciprocal axes of the conventional cell."], "on_the_method": {"known_error": "On compounds with a large volume per atom in our tests, it missed measured formation enthalpies by 0.06 eV per atom and volumes by 1.7% on average. Its competing phases and elements may have used any of our builds. Put on one zero, their energies agreed within 0.13 meV per atom in nine of ten, but about one magnetic run in fifty ended in another state."}}, "run_times": {"relaxation_and_ground_state": ["r²SCAN+rVV10 single point, 2 runs (10 atoms): 6 s (16 k-points) and 16 s (32 k-points, spin-polarised) on 4 vCPUs (Intel Xeon).", "r²SCAN+rVV10 relaxation (10 atoms, 32 k-points, 6 steps): 18 s on 4 vCPUs (Intel Xeon).", "r²SCAN+rVV10 relaxation (10 atoms, 96 k-points, 2 steps): 9 s on 16 vCPUs (Intel Xeon).", "r²SCAN+rVV10 single point with band energies, 3 runs (10 atoms, 32 k-points): from 16 s (bands at 28 k-points) to 22 s (bands at 15 k-points) on 4 vCPUs (Intel Xeon), summing to 57 s.", "r²SCAN+rVV10+SOC single point with band energies (10 atoms, 16 k-points, bands at 10 k-points): 8 s on 16 vCPUs (AMD EPYC).", "Together these used 11 vCPU-minutes."]}}